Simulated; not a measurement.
{"series": "Crystals in Pnma with 4 Nb, 4 Rh and 4 X in the primitive cell: Hall coefficients", "what_changes": "the element X, and at times its site or the structure's type", "about": "These values are gathered from the members' own records, and the series may have further members that aren't given here. A pair of members is compared in the methods that have both. The methods disagree on it if two put it in opposite orders, each by more than any stated margin, and it's otherwise too close to tell if one is within that margin. Signs are counted likewise. A percentage is null where the mean size is within the margin. Agreement between methods doesn't show that they're right.", "quantities": [{"quantity": "the mean weak-field Hall coefficient at 295 K, for equal mean free paths, in 1e-10 m³/C", "methods_and_checks": ["Plane-wave PAW DFT, on perfect crystals at zero pressure, some of which may really be disordered, or stable only at another pressure or temperature. The main method is r²SCAN. Every method takes the main one's 0 K lattice. The transport is semiclassical, and the scattering isn't calculated: all states are assumed to have equal paths. The mean is a third of the Hall tensor's trace, and is negative for electrons. Our Hall coefficients missed their lab check, which was fixed beforehand for equal paths. In 15 nonmagnetic compounds at room temperature, two of them silicides and none an aluminide, the main method's differed from the measured ones by a median 59%, with one sign wrong, and 5 of 14 elements' signs were wrong too. For equal times the compounds' differed by 57%, with no sign wrong. With the phonons' own scattering they differed by 39%, with no sign wrong, in the 14 that gave a value. Most of the measurements are of films or were read off figures, and three doubtful ones were left out. Other studies of three of our worst misses, which we looked for only afterwards, differ from those used by up to tenfold and lie nearer to ours, so these figures may overstate our errors up to twofold."], "members": [{"member": "NbRhSi (Pnma)", "note": "The mean Hall coefficient's sign depends on the scattering: r²SCAN's for equal paths is the opposite of that for equal times, and so may be wrong. In r²SCAN its bands' parts of the mean Hall coefficient for equal paths nearly cancel, so unequal scattering could change even its sign.", "r²SCAN": 3.48, "PBEsol": 4.06, "LAK": 2.63, "HSE06": 2.77, "r²SCAN with spin–orbit coupling": 3.4}, {"member": "NbRhP (Pnma)", "note": "In HSE06 the program warned of a possible lower state, with a gap or unpaired spins, though true metals can get that warning too. None was searched for. For a field along at least one axis, the Hall coefficient's sign depends on the scattering.", "r²SCAN": -2.66, "PBEsol": -2.63, "LAK": -2.81, "HSE06": -2.58, "r²SCAN with spin–orbit coupling": -2.73}], "agreement": {"margin": 0.05, "all methods": {"on_each_member's_sign": {"agree": 2, "disagree": 0}, "on_each_pair's_order": {"agree": 1, "disagree": 0}}, "PBEsol against r²SCAN": {"on_each_member's_sign": {"agree": 2, "disagree": 0}, "on_each_pair's_order": {"agree": 1, "disagree": 0}, "mean_difference": 0.305, "mean_absolute_difference_as_percent_of_the_mean_size": 9.9, "mean_absolute_difference_in_changes_between_members_as_percent_of_their_mean_size": 9.0}, "LAK against r²SCAN": {"on_each_member's_sign": {"agree": 2, "disagree": 0}, "on_each_pair's_order": {"agree": 1, "disagree": 0}, "mean_difference": -0.5, "mean_absolute_difference_as_percent_of_the_mean_size": 16.3, "mean_absolute_difference_in_changes_between_members_as_percent_of_their_mean_size": 11.4}, "HSE06 against r²SCAN": {"on_each_member's_sign": {"agree": 2, "disagree": 0}, "on_each_pair's_order": {"agree": 1, "disagree": 0}, "mean_difference": -0.315, "mean_absolute_difference_as_percent_of_the_mean_size": 12.9, "mean_absolute_difference_in_changes_between_members_as_percent_of_their_mean_size": 12.9}, "r²SCAN with spin–orbit coupling against r²SCAN": {"on_each_member's_sign": {"agree": 2, "disagree": 0}, "on_each_pair's_order": {"agree": 1, "disagree": 0}, "mean_difference": -0.075, "mean_absolute_difference_as_percent_of_the_mean_size": 2.4, "mean_absolute_difference_in_changes_between_members_as_percent_of_their_mean_size": 0.2}}}, {"quantity": "the mean weak-field Hall coefficient at 295 K, for equal relaxation times, in 1e-10 m³/C", "methods_and_checks": ["Plane-wave PAW DFT, on perfect crystals at zero pressure, some of which may really be disordered, or stable only at another pressure or temperature. The main method is r²SCAN. Every method takes the main one's 0 K lattice. The transport is semiclassical, and the scattering isn't calculated: all states are assumed to have equal times. The mean is a third of the Hall tensor's trace, and is negative for electrons. Our Hall coefficients missed their lab check, which was fixed beforehand for equal paths. In 15 nonmagnetic compounds at room temperature, two of them silicides and none an aluminide, the main method's differed from the measured ones by a median 59%, with one sign wrong, and 5 of 14 elements' signs were wrong too. For equal times the compounds' differed by 57%, with no sign wrong. With the phonons' own scattering they differed by 39%, with no sign wrong, in the 14 that gave a value. Most of the measurements are of films or were read off figures, and three doubtful ones were left out. Other studies of three of our worst misses, which we looked for only afterwards, differ from those used by up to tenfold and lie nearer to ours, so these figures may overstate our errors up to twofold."], "members": [{"member": "NbRhSi (Pnma)", "note": "The mean Hall coefficient's sign depends on the scattering: r²SCAN's for equal paths is the opposite of that for equal times, and so may be wrong. In r²SCAN its bands' parts of the mean Hall coefficient for equal paths nearly cancel, so unequal scattering could change even its sign.", "r²SCAN": -7.17, "PBEsol": -5.73, "LAK": -8.35, "HSE06": -11.6, "r²SCAN with spin–orbit coupling": -8.59}, {"member": "NbRhP (Pnma)", "note": "In HSE06 the program warned of a possible lower state, with a gap or unpaired spins, though true metals can get that warning too. None was searched for. For a field along at least one axis, the Hall coefficient's sign depends on the scattering.", "r²SCAN": -1.1, "PBEsol": -1.33, "LAK": -0.975, "HSE06": -0.849, "r²SCAN with spin–orbit coupling": -0.995}], "agreement": {"margin": 0.05, "all methods": {"on_each_member's_sign": {"agree": 2, "disagree": 0}, "on_each_pair's_order": {"agree": 1, "disagree": 0}}, "PBEsol against r²SCAN": {"on_each_member's_sign": {"agree": 2, "disagree": 0}, "on_each_pair's_order": {"agree": 1, "disagree": 0}, "mean_difference": 0.605, "mean_absolute_difference_as_percent_of_the_mean_size": 20.2, "mean_absolute_difference_in_changes_between_members_as_percent_of_their_mean_size": 27.5}, "LAK against r²SCAN": {"on_each_member's_sign": {"agree": 2, "disagree": 0}, "on_each_pair's_order": {"agree": 1, "disagree": 0}, "mean_difference": -0.527, "mean_absolute_difference_as_percent_of_the_mean_size": 15.8, "mean_absolute_difference_in_changes_between_members_as_percent_of_their_mean_size": 21.5}, "HSE06 against r²SCAN": {"on_each_member's_sign": {"agree": 2, "disagree": 0}, "on_each_pair's_order": {"agree": 1, "disagree": 0}, "mean_difference": -2.09, "mean_absolute_difference_as_percent_of_the_mean_size": 56.6, "mean_absolute_difference_in_changes_between_members_as_percent_of_their_mean_size": 77.1}, "r²SCAN with spin–orbit coupling against r²SCAN": {"on_each_member's_sign": {"agree": 2, "disagree": 0}, "on_each_pair's_order": {"agree": 1, "disagree": 0}, "mean_difference": -0.657, "mean_absolute_difference_as_percent_of_the_mean_size": 18.4, "mean_absolute_difference_in_changes_between_members_as_percent_of_their_mean_size": 25.1}}}, {"quantity": "the transverse magnetoresistance at 295 K, in 10 T and for a path of 10 nm, in %", "methods_and_checks": ["Plane-wave PAW DFT, on perfect crystals at zero pressure, some of which may really be disordered, or stable only at another pressure or temperature. The main method is r²SCAN. Every method takes the main one's 0 K lattice. The transport is semiclassical, and the scattering isn't calculated: all states are assumed to have equal paths. It's a mean over three axes at right angles, and has no lab check."], "members": [{"member": "NbRhSi (Pnma)", "r²SCAN": 2.7, "PBEsol": 2.6, "LAK": 2.8, "HSE06": 2.7, "r²SCAN with spin–orbit coupling": 2.7}, {"member": "NbRhP (Pnma)", "note": "In HSE06 the program warned of a possible lower state, with a gap or unpaired spins, though true metals can get that warning too. None was searched for.", "r²SCAN": 2.1, "PBEsol": 2.0, "LAK": 2.1, "HSE06": 1.9, "r²SCAN with spin–orbit coupling": 3.2}], "agreement": {"margin": 0.01, "all methods": {"on_each_member's_sign": {"agree": 2, "disagree": 0}, "on_each_pair's_order": {"agree": 0, "disagree": 1}}, "PBEsol against r²SCAN": {"on_each_member's_sign": {"agree": 2, "disagree": 0}, "on_each_pair's_order": {"agree": 1, "disagree": 0}, "mean_difference": -0.1, "mean_absolute_difference_as_percent_of_the_mean_size": 4.2, "mean_absolute_difference_in_changes_between_members_as_percent_of_their_mean_size": 0.0}, "LAK against r²SCAN": {"on_each_member's_sign": {"agree": 2, "disagree": 0}, "on_each_pair's_order": {"agree": 1, "disagree": 0}, "mean_difference": 0.05, "mean_absolute_difference_as_percent_of_the_mean_size": 2.1, "mean_absolute_difference_in_changes_between_members_as_percent_of_their_mean_size": 16.7}, "HSE06 against r²SCAN": {"on_each_member's_sign": {"agree": 2, "disagree": 0}, "on_each_pair's_order": {"agree": 1, "disagree": 0}, "mean_difference": -0.1, "mean_absolute_difference_as_percent_of_the_mean_size": 4.2, "mean_absolute_difference_in_changes_between_members_as_percent_of_their_mean_size": 33.3}, "r²SCAN with spin–orbit coupling against r²SCAN": {"on_each_member's_sign": {"agree": 2, "disagree": 0}, "on_each_pair's_order": {"agree": 0, "disagree": 1}, "mean_difference": 0.55, "mean_absolute_difference_as_percent_of_the_mean_size": 22.9, "mean_absolute_difference_in_changes_between_members_as_percent_of_their_mean_size": 183.3}}}]}